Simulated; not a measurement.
{"formula": "Ge(TeO3)2", "space_group": "P2_1/c", "property": "point defect", "of": {"defect": "N on O's site", "site": ["O", "4e", 0.2882, 0.1477, 0.9887]}, "method": {"name": "r²SCAN supercell at one k-point, searched from several starting structures in PBEsol, corrected for its size, and set against HSE06's band edges", "program": "VASP 6.6.1, with our DFT code for the band edges and the permittivity, and pydefect 0.10.1 for the correction", "known_error": "Twenty-four acceptors' levels were 0.26 eV from measured ones on average, and mostly too deep; formation energies were 0.5 eV off for Schottky and Frenkel pairs, nearly all in halides, and a like calculation of neutral oxygen vacancies was 0.8 eV off."}, "notes": ["N₂ and O₂ are taken as no richer than at 1000 K and 1 bar, and all else is at 0 K.", "The remaining notes are on the crystal's structure and ground state.", "The gap in r²SCAN is typically 20 to 30% too narrow, by our tests."], "caution": "Some of these results are doubtful; see the notes after them.", "structure": {"cell": {"a": 5.249, "b": 7.129, "c": 8.955, "beta": 124.51}, "sites": [["Ge", "2a", 0, 0, 0], ["Te", "4e", 0.3, 0.1565, 0.7804], ["O", "4e", 0.1867, 0.0877, 0.2383], ["O", "4e", 0.2742, 0.7076, 0.588], ["O", "4e", 0.2882, 0.1477, 0.9887]], "relaxed_in": "r²SCAN", "starting_structure": "a measured one from the Crystallography Open Database"}, "values": {"host_band_gap_eV": 5.38, "stable_charges": null, "transition_levels": [{"charges": "+3/+1", "above_valence_band_eV": null, "below_conduction_band_eV": null}, {"charges": "+1/0", "above_valence_band_eV": null, "below_conduction_band_eV": null}, {"charges": "0/-1", "above_valence_band_eV": 2.11, "below_conduction_band_eV": 3.27}], "formation_energy_with_fermi_level_at_valence_band_top_eV": {"+3": 0.25, "+2": 1.49, "+1": null, "0": 3.93, "-1": 6.04}, "formation_energy_with_fermi_level_in_mid_gap_eV": 3.35, "growth_for_these_energies": {"favours_the_defect": "most", "chemical_potentials_from_elements_at_0_K_eV": {"N": -1.03, "O": -1.61}, "in_equilibrium_with": ["N₂ gas at 1000 K and 1 bar", "elemental Te", "solid GeO₂ from the Materials Project"]}, "unpaired_electrons": {"+3": 0, "+1": 0, "0": 1, "-1": 0}, "capture_of_a_carrier": {"charge_before": 0, "captures": "electron", "zero_phonon_line_eV": 3.27, "relaxation_energy_eV": 1.16, "mean_phonon_energy_meV": 49, "huang_rhys_factor": 23.5, "classical_barrier_to_nonradiative_capture_eV": 0.95, "emission_peak_if_radiative_eV": 2.1, "emission_width_at_300_K_eV": 0.66}}, "ground_state": {"method": "r²SCAN", "program": "our DFT code", "energy_above_hull_meV_per_atom": 0, "magnetic_order": "none"}, "notes_on_the_results": {"notes": ["Charges from +3 to −1 were calculated, in a supercell of 72 atoms whose images lie 10.5 Å apart. There, at one mean-value k-point, away from Γ, VASP relaxed 22 defect structures with PBEsol, and then, with r²SCAN, the best at each charge that the defect held. A relaxation stops, often at its first step in the second functional, once it is predicted to gain under 4 meV more in the first or 8 meV in the second, and that gain is counted. One that runs out of steps may have up to 50 meV left. The size correction (after Kumagai and Oba) uses a static permittivity of 7.6 to 9.2 by axis. Of three sites it is on the one that is lowest at a charge of −1, by 0.28 and 0.43 eV in PBEsol. Its other charges were started only there, and on another site its levels may differ.", "Aligned by the mean electrostatic potential, HSE06's valence-band top lies 0.62 eV below r²SCAN's, and its conduction-band bottom 0.30 eV above r²SCAN's, whose gap is 4.46 eV with the supercell's settings. These values leave out spin–orbit coupling, which narrows the ground state's gap by 0.09 eV. Unless it is said below, a deep level stays put while those edges move, so its depth changes by that edge's shift.", "At a charge of −1, it has 1 Ge at 1.90 Å and 1 Te at 1.94 Å, where O had 1 Ge at 1.89 Å and 1 Te at 1.90 Å, and lies 0.3 Å off the site. At a charge of 0, with one unpaired electron and 73% of the atoms' spin on one N, it has 1 Ge at 1.95 Å and 1 Te at 2.02 Å, where O had 1 Ge at 1.89 Å and 1 Te at 1.90 Å. At a charge of +3, it has 1 O at 1.20 Å and 1 Ge at 2.06 Å, where O had 1 Ge at 1.89 Å and 1 Te at 1.90 Å (of which 1 Te is now 2.29 Å away), and lies 0.4 Å off the site, and one O atom has moved 2.8 Å off its site.", "At a charge of +1 it or the atoms near it can rearrange, but the best such structure that was found misses being stable by 0.48 eV where it comes nearest: it has 1 O at 1.43 Å and 1 Ge at 1.95 Å, where O had 1 Ge at 1.89 Å and 1 Te at 1.90 Å (of which 1 Te is now 2.12 Å away), and lies 0.3 Å off the site, and one O atom has moved 2.5 Å off its site.", "At a charge of 0 the defect can capture an electron from the conduction-band bottom, which frees 3.27 eV. The atoms then move, by 4.1 amu^½ Å in mass-weighted distance, and give 1.16 eV to phonons, so the emission peaks at 2.10 eV. Of that relaxation, 0.31 eV is the correction for the cell's size, mostly for the ions' polarisation beyond it. The motion and its forces are only those within the cell. By the forces that set off that motion, the phonons' mean energy is 49 meV, and so the Huang–Rhys factor is 24. That makes the band 0.56 eV wide at half its height in the cold, and 0.66 eV at 300 K. The two states' parabolas cross 0.95 eV up, which is the classical barrier to capture without light. Any error in HSE06's gap passes into these energies. Stiff modes rule the phonons' mean energy, so the Huang–Rhys factor is a lower bound. The electron is taken from its band's edge, though by this method it first traps itself in this crystal, by 0.77 eV, which would lower the zero-phonon line by as much. In our tests in GaN, this method's emission peaks were 0.15 to 0.9 eV too low.", "The closed shell at a charge of +1 came out unstable beside a stable open one, from whose structure it wasn't started. So a lower form or spin of it may have been missed, and its energy and levels aren't settled.", "These numbers aren't settled, and are only for information. The charges that came out stable are +3, 0 and −1. With the Fermi level at the valence-band top, the formation energy came out at 3.18 eV at a charge of +1. Counted from the valence-band top, the runs put the level (+3/0) at 1.23 eV.", "The size correction reaches 1.7 eV, so the energy at a charge of +3 is less sure. No charge more positive than +3 was calculated, though it may reach one, so a level may be missing, and the formation energy too high. Only the nearest neighbours are listed, so longer bonds may be left out. HSE06 often makes so wide a gap too narrow, by a few tenths of an eV or, in the widest, by over 2 eV, so levels may lie further from one edge or both than is given, and one just inside the true gap may be missed. The edges' error also passes into the formation energies of charged states, and of those with a shallow or localised carrier."]}, "run_times": {"this_property": ["Our DFT code, r²SCAN single point (18 atoms, 36 k-points): 9 s on 4 vCPUs (AMD EPYC).", "Our DFT code, HSE06 single point with band energies (18 atoms, 24 k-points, bands at 4 k-points): 73 s on 16 vCPUs (AMD EPYC).", "Our DFT code, r²SCAN single point with band energies (18 atoms, 64 k-points, bands at 4 k-points): 19 s on 4 vCPUs (AMD EPYC).", "Our DFT code, r²SCAN DFPT Γ-point phonons, permittivity and Born charges with their ground state (18 atoms, 36 k-points, further k-points of its own for the field's response): 38 s on 16 vCPUs (AMD EPYC).", "pydefect, finite-size charge corrections, 25 runs: 2 to 3 s each on 4 vCPUs, summing to 63 s.", "Its runs, timed or not, include those on the perfect crystal, and any on an element, but not those behind its hull of competing phases."]}}